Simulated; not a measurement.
{"formula": "Li3AlN2", "space_group": "Ia-3", "property": "point defect", "of": {"defect": "C on N's site", "site": ["N", "24d", 0.217, 0, 0.25]}, "method": {"name": "r²SCAN supercell at one k-point, searched from several starting structures in PBEsol, relaxed in VASP, given its energies by single points in our DFT code, corrected for its size, and set against HSE06's band edges", "program": "VASP 6.6.1 for the supercells' structures, with our DFT code for their energies, our DFT code for the band edges and the permittivity, and pydefect 0.10.1 for the correction", "known_error": "Twenty-four acceptors' levels were 0.26 eV from measured ones on average, and mostly too deep; formation energies were 0.5 eV off for Schottky and Frenkel pairs, nearly all in halides, and a like calculation of neutral oxygen vacancies was 0.8 eV off. All those tests but the oxygen vacancies' had VASP's energies for the supercells, and not our DFT code's. The cells weren't relaxed again in our DFT code, which would usually change the energies only slightly. A capture's relaxation and emission peak are more sensitive to that."}, "notes": ["Aligned by the mean electrostatic potential, HSE06's valence-band top lies 0.64 eV below r²SCAN's, and its conduction-band bottom 0.07 eV below r²SCAN's, whose gap is 3.57 eV with the supercell's settings. Unless it is said below, a deep level stays put while those edges move, so its depth changes by that edge's shift.", "The remaining notes are on the crystal's structure and ground state.", "The gap in r²SCAN is typically 20 to 30% too narrow, by our tests."], "values": {"host_band_gap_eV": 4.15, "stable_charges": null, "transition_levels": [{"charges": "+1/0", "above_valence_band_eV": null, "below_conduction_band_eV": null}, {"charges": "0/-1", "above_valence_band_eV": 2.07, "below_conduction_band_eV": 2.08}], "formation_energy_with_fermi_level_at_valence_band_top_eV": {"+3": null, "+2": null, "+1": null, "0": 1.86, "-1": 3.93}, "formation_energy_with_fermi_level_in_mid_gap_eV": 1.85, "growth_for_these_energies": {"favours_the_defect": "most", "chemical_potentials_from_elements_at_0_K_eV": {"C": -0.24, "N": -2.71}, "in_equilibrium_with": ["elemental Li", "solid AlN from the Materials Project", "solid Li₄C₃ from OQMD"]}, "unpaired_electrons": {"+1": null, "0": 1, "-1": 0}, "capture_of_a_carrier": {"charge_before": 0, "captures": "electron", "zero_phonon_line_eV": 2.08, "relaxation_energy_eV": null, "mean_phonon_energy_meV": null, "huang_rhys_factor": null, "classical_barrier_to_nonradiative_capture_eV": null, "emission_peak_if_radiative_eV": null, "emission_width_at_300_K_eV": null}}, "structure": {"cell": {"a": 9.425}, "sites": [["Li", "48e", 0.1112, 0.1515, 0.3757], ["Al", "16c", 0.1154, 0.1154, 0.1154], ["N", "8a", 0, 0, 0], ["N", "24d", 0.217, 0, 0.25]], "relaxed_in": "r²SCAN", "starting_structure": "a measured one from the Crystallography Open Database"}, "ground_state": {"method": "r²SCAN", "program": "our DFT code", "energy_above_hull_meV_per_atom": 0, "magnetic_order": "none"}, "notes_on_the_results": {"notes": ["Charges from +3 to −1 were calculated, in a supercell of 96 atoms whose images lie 9.4 Å apart. There, at one mean-value k-point, away from Γ, VASP relaxed 20 defect structures with PBEsol, and then, with r²SCAN, the best at each charge that the defect held. A relaxation stops, often at its first step in the second functional, once it is predicted to gain under 4 meV more in the first or 8 meV in the second, and that gain is counted. One that runs out of steps may have up to 50 meV left. The size correction (after Kumagai and Oba) uses a static permittivity of 9.0. Of two sites it is on the one that is lowest at a charge of −1, by 0.04 eV in PBEsol. Its other charges were started only there, and on another site its levels may differ.", "The formation energies and levels are from single points in our DFT code with r²SCAN, at the same k-point, on the structures that VASP relaxed: the perfect cell's and the defect's at charges of +3, +2, +1, 0 and −1. The elements' energies are our DFT code's too, as the chemical potentials are. The structures, the spins, the orbitals that decide which states count and the relaxation that follows a capture are VASP's. So are r²SCAN's own gap and band edges above.", "At a charge of −1, it has 2 Al at 1.95 Å and 6 Li at 2.04 to 2.12 Å, where N had 2 Al at 1.93 Å and 6 Li at 2.05 to 2.15 Å. At a charge of 0, with one unpaired electron and 56% of the atoms' spin on one C, it has 2 Al at 1.99 Å and 6 Li at 2.09 to 2.20 Å, where N had 2 Al at 1.93 Å and 6 Li at 2.05 to 2.15 Å. At a charge of +1, with two unpaired electrons and 56% of the atoms' spin on one C, it has 2 Al at 2.06 Å and 6 Li at 2.16 to 2.27 Å, where N had 2 Al at 1.93 Å and 6 Li at 2.05 to 2.15 Å.", "At a charge of +3 it or the atoms near it can rearrange, but the best such structure that was found didn't come out stable: it has 1 N at 1.36 Å, 1 Al at 1.97 Å and 1 Li at 2.01 Å, where N had 2 Al at 1.93 Å and 6 Li at 2.05 to 2.15 Å (of which 5 Li are now 2.35 to 2.69 Å away and 1 Al is now 2.17 Å away), and lies 0.5 Å off the site, and one N atom has moved 1.3 Å towards the defect's site.", "At a charge of 0 the defect can capture an electron from the conduction-band bottom, which frees 2.08 eV. The energy that the atoms then give to phonons is too sensitive to the small forces that were left on the initial structure, so it isn't given, and nor is what follows from it. Any error in HSE06's gap passes into these energies.", "Where this defect's charge is +3, an atom has left its site, or a carrier lies some way off, so the defect has no clear centre. The size correction's point charge is then put at whichever of several places, among the defect's parts, makes the correction largest. One point charge describes so extended a defect only roughly, so that energy and its levels are less sure.", "N₂ is taken as no richer than at 1000 K and 1 bar, and all else is at 0 K. With the Fermi level less than 0.22 eV below the conduction-band bottom its energy is below zero, so it would form until it had pushed the Fermi level back.", "At a charge of +2, where it isn't stable, the last carriers may be the band's own, which only so small a cell holds near the defect. The size correction reaches 2.1 eV, so the energy at a charge of +3 is less sure. Each charge's spin was chosen at a k-point that splits degenerate levels, and in PBEsol unless another came close there, so a higher one may be the true one. Only the nearest neighbours are listed, so longer bonds may be left out. HSE06 often makes so wide a gap too narrow, by a few tenths of an eV or, in the widest, by over 2 eV, so levels may lie further from one edge or both than is given, and one just inside the true gap may be missed. The edges' error also passes into the formation energies of charged states, and of those with a shallow or localised carrier.", "With two or more holes, this defect may have a lower structure than the search found, since the atoms around it can then bond or move in more ways than were tried. So the values that this is likeliest to change aren't given, and the others are for the structures that were found."]}, "run_times": {"this_property": ["Our DFT code, r²SCAN single point (48 atoms, 3×3×3 k-mesh): 11 s on 4 vCPUs (Intel Xeon Platinum 8488C).", "Our DFT code, HSE06 single point with band energies (48 atoms, 3×3×3 k-mesh, bands at 2 k-points): 88 s on 16 vCPUs (Intel Xeon).", "Our DFT code, r²SCAN single point with band energies (48 atoms, 4×4×4 k-mesh, bands at 4 k-points): 7 s on 16 vCPUs (Intel Xeon).", "Our DFT code, r²SCAN DFPT Γ-point phonons, permittivity and Born charges with their ground state (48 atoms, 3×3×3 k-mesh, further k-points of its own for the field's response): 2.5 min on 4 vCPUs (Intel Xeon 6975P-C).", "pydefect, finite-size charge corrections, 25 runs: 1 to 4 s each on 4 vCPUs, summing to 51 s.", "Our DFT code, r²SCAN single point, 6 runs (96 atoms, 1 k-point): from 15 s (charged cell) to 1.7 min (spin-polarised, charged cell) on 4 vCPUs (Intel Xeon), summing to 3.7 min.", "Its runs, timed or not, include those on the perfect crystal, and any on an element, but not those behind its hull of competing phases."]}}